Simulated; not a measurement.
{"formula": "LiTaO3", "space_group": "R3c", "property": "quasiparticle band gap", "method": {"name": "G₀W₀ from r²SCAN, without phonons or spin–orbit coupling, but for the values that name the coupling", "program": "dft", "known_error": "In our tests on 47 oxides of early transition metals, G₀W₀ from r²SCAN was nearly always too wide: by 0.3 eV on average against ten band gaps, and by 1.2 against 37 edges of absorption. With Ti, V or Cr that is probably partly because our basis is incomplete."}, "notes": ["For the gap with spin–orbit coupling, each band edge is moved as the coupling moves it in r²SCAN.", "Excitons absorb light below this gap: by some tens of meV in a covalent semiconductor, by up to several tenths of an eV in an oxide, and by 1 to 4 eV where molecular ions or separate groups, such as NO₂⁻ or VO₄³⁻, hold them.", "The DFT code gives the quasiparticle levels, and our own scripts extrapolate them in plane waves and k-points and interpolate them onto a denser mesh of k-points.", "Coordinates of k are in the reciprocal axes of the conventional cell."], "caution": "The crystal's structure or ground state is in some doubt; see the notes after the results.", "structure": {"cell": {"a": 5.137, "c": 13.801}, "sites": [["Li", "6a", 0, 0, 0], ["Ta", "6a", 0, 0, 0.2169], ["O", "18b", 0.0472, 0.3437, 0.2857]], "relaxed_in": "r²SCAN", "starting_structure": "a measured one from the Crystallography Open Database"}, "values": {"band_gap_eV": 5.89, "gap_type": "indirect, but nearly direct", "valence_top_at": "near k = (0.01, 0.03, 0.47)", "conduction_bottom_at": "Γ", "least_direct_gap_eV": 5.93, "least_direct_gap_at": "Γ", "numerical_error_eV": 0.06, "quasiparticle_weight_at_valence_top": 0.76, "quasiparticle_weight_at_conduction_bottom": 0.81, "gap_between_the_same_states_in_r²SCAN_eV": 4.36, "gap_between_the_same_states_with_bare_exchange_eV": 14.7, "band_gap_with_spin_orbit_eV": 5.77, "least_direct_gap_with_spin_orbit_eV": 5.8}, "measured": ["Measured: band gap 4.5 eV (UV absorption edge).", "Measured: band gap 4.8 eV.", "Measured: band gap 4.8 eV (powder, UV-vis diffuse reflectance).", "Measured: smallest direct gap 4.9 eV (298 K)."], "ground_state": {"method": "r²SCAN", "program": "dft", "energy_above_hull_meV_per_atom": 0, "band_gap_eV": 4.36, "band_gap_with_spin_orbit_eV": 4.23, "magnetic_order": "none"}, "notes_on_the_results": {"notes": ["At their nearest, the two edges' k-points lie 0.22 Å⁻¹ apart.", "On 64 k-points, with the screening and the empty bands cut off at 100 eV, G₀W₀'s gap is an unconverged 5.58 eV. Extrapolating the mesh, from 27 and 64 points, changes that by 0.00 eV. Extrapolating the basis, by runs with harder PAW files and cutoffs of up to 400 eV on a coarser mesh, and by a remainder that is fitted to higher cutoffs in small cells, changes it by +0.32 eV. An edge lies between the mesh's points, where the correction is interpolated. The numerical error is about ±0.06 eV, mostly from the basis.", "The remaining notes are on the crystal's structure and ground state.", "Learned potentials relaxed some other structures of this formula and put them higher, and DFT didn't calculate them, so one may still be lower."]}, "run_times": {"this_property": ["G₀W₀@r²SCAN quasiparticle energies with their ground state, 5 runs (10 atoms): from 8 s (4 k-points, 273 bands, 100 eV screening cutoff) to 5.4 min (4×4×4 k-mesh, 273 bands, 100 eV screening cutoff) on 4 vCPUs, summing to 8.3 min.", "G₀W₀@r²SCAN quasiparticle energies with their ground state (10 atoms, 4 k-points, 1,958 bands, 400 eV screening cutoff): 4.5 min on 16 vCPUs (AMD EPYC).", "r²SCAN single point with band energies, 2 runs (10 atoms, 108 k-points): 3 s (bands at 3 k-points) and 4 s (bands at 5 k-points) on 4 vCPUs (AMD EPYC).", "r²SCAN+SOC single point with band energies (10 atoms, 108 k-points, with a search for the band edges): 41 s on 16 vCPUs (AMD EPYC).", "Together these used 1.9 vCPU-hours."]}}